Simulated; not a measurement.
{"formula": "C8H8HoNO9", "space_group": "P-1", "property": "relaxed structure and formation energy", "method": {"name": "r²SCAN+rVV10", "program": "our DFT code", "known_error": "On molecular and organic crystals with hydrogen in our tests, none with a Hubbard U, it put 14 formation energies 0.1 eV per atom below their measured enthalpies, and made volumes 5% too small, on average. Its competing phases and elements may have used one too. Put on one zero, their energies agreed within 0.13 meV per atom in nine of ten, but about one magnetic run in fifty ended in another state."}, "notes": ["The hull is built from a list of measured and predicted phases of these elements, in the same method. Most of those were relaxed by a learned potential and then loosely by DFT, which in a few left the potential's cell as it was.", "The formation energy leaves out zero-point energy, which matters with so much hydrogen, and in our tests those of compounds rich in N–H bonds lay 0.06 to 0.19 eV per atom below their measured enthalpies.", "An organic compound can lie far above the hull and still keep, since its bonds change only over high barriers.", "The groups are judged by their atoms' distances, and leave out bonds to metals.", "A label such as H1 counts that element's sites, in the structure's order.", "Our list of phases has no other structure of this formula, so none was compared.", "Ho is calculated as trivalent, with its 4f electrons held in the core, so their moment and levels are left out. Its PAW file is pslibrary's, regenerated with an added f projector that was set by agreement with VASP.", "Holding 4f in the core leaves false steps in formation energy from one lanthanide to the next. In our tests against measurement, and relative to La₂O₃, the sesquioxides in plain r²SCAN are bound too weakly by 0.4 eV for each Pr, 0.25 for Nd and 0.1 for Sm, and too strongly by up to 0.1 for Tb to Er and 0.2 for Tm. Gd's and Lu's, with 4f in the valence, are 0.15 and 0.2 too weak on that scale. The steps are smaller in alloys. The energy above the hull mostly cancels these steps. A frozen 4f shell overstates the lanthanides' contraction. In our r²SCAN tests against measured cells, insulators' volumes were typically 2% too large with Pr or Nd and 1 to 2% too small with Dy to Tm, against 0.5% too large with Y, La or Lu.", "The gap in r²SCAN+rVV10 is usually too narrow, but the 4f levels that are left out, above all Pr's and Tb's, can really lie inside a wide gap, and make the real one narrower still."], "structure": {"cell": {"a": 7.67, "b": 7.867, "c": 9.34, "alpha": 110.76, "beta": 96.71, "gamma": 94.25}, "sites": [["N", "2i", 0.0023, 0.2005, 0.379], ["H", "2i", -0.0186, 0.635, 0.3903], ["H", "2i", 0.0156, 0.9671, 0.8512], ["H", "2i", 0.1169, 0.2766, 0.3728], ["H", "2i", 0.2842, 0.0474, 0.0998], ["H", "2i", 0.333, 0.948, 0.2159], ["H", "2i", 0.3367, 0.6727, 0.8779], ["H", "2i", 0.4162, 0.069, 0.5953], ["H", "2i", 0.4687, 0.7988, 0.8262], ["Ho", "2i", 0.3582, 0.5273, 0.1927], ["C", "2i", 0.0461, 0.5418, 0.9487], ["C", "2i", 0.057, 0.7503, 0.4846], ["C", "2i", 0.0755, 0.9394, 0.7476], ["C", "2i", 0.212, 0.8447, 0.4672], ["C", "2i", 0.2272, 0.0408, 0.7392], ["C", "2i", 0.2964, 0.992, 0.6012], ["C", "2i", 0.3074, 0.2033, 0.8794], ["C", "2i", 0.4216, 0.427, 0.4875], ["O", "2i", 0.0446, 0.4551, 0.1697], ["O", "2i", 0.2082, 0.5999, 0.9941], ["O", "2i", 0.2442, 0.2274, 1.003], ["O", "2i", 0.2714, 0.7984, 0.3354], ["O", "2i", 0.2993, 0.4081, 0.3768], ["O", "2i", 0.3804, 0.0048, 0.149], ["O", "2i", 0.4248, 0.341, 0.5754], ["O", "2i", 0.4203, 0.6723, 0.8058], ["O", "2i", 0.4278, 0.3148, 0.8704]], "relaxed_in": "r²SCAN+rVV10", "before_relaxation": {"source": "a measured one from the Crystallography Open Database", "space_group": "P-1", "cell": {"a": 7.779, "b": 8.056, "c": 9.505, "alpha": 110.91, "beta": 96.86, "gamma": 95.77}, "sites": [["N", "2i", 0.0014, 0.1993, 0.3802], ["H", "2i", 0.0001, 0.6457, 0.4038], ["H", "2i", 0.0257, 0.9755, 0.8349], ["H", "2i", 0.102, 0.26, 0.373], ["H", "2i", 0.269, 0.001, 0.096], ["H", "2i", 0.331, 0.948, 0.216], ["H", "2i", 0.363, 0.655, 0.866], ["H", "2i", 0.4011, 0.0613, 0.5968], ["H", "2i", 0.489, 0.775, 0.822], ["Ho", "2i", 0.3526, 0.5285, 0.1965], ["C", "2i", 0.0468, 0.544, 0.951], ["C", "2i", 0.0607, 0.7482, 0.4877], ["C", "2i", 0.0742, 0.9438, 0.7435], ["C", "2i", 0.2136, 0.8424, 0.4715], ["C", "2i", 0.2254, 0.0453, 0.7352], ["C", "2i", 0.2959, 0.9938, 0.6013], ["C", "2i", 0.3066, 0.2102, 0.873], ["C", "2i", 0.4187, 0.4302, 0.4887], ["O", "2i", 0.0405, 0.4536, 0.1658], ["O", "2i", 0.2078, 0.6057, 0.9996], ["O", "2i", 0.2386, 0.2407, 0.9918], ["O", "2i", 0.2769, 0.7928, 0.3435], ["O", "2i", 0.2967, 0.4132, 0.381], ["O", "2i", 0.3549, 0.0133, 0.1651], ["O", "2i", 0.4182, 0.3477, 0.5761], ["O", "2i", 0.4335, 0.6739, 0.8101], ["O", "2i", 0.4346, 0.3128, 0.8643]]}}, "values": {"formation_energy_eV_per_atom": -1.049, "energy_above_hull_meV_per_atom": 131, "band_gap_eV": 2.96, "gap_is_direct": false, "least_direct_gap_eV": 2.99, "density_g_per_cm3": 2.73, "volume_Å3_per_atom": 9.62, "magnetic_order_without_4f_moments": "none", "covalent_groups_of_non_metals_per_formula_unit": {"C6H4NO3": 1, "H2O": 2, "C2O4": 1}, "dimensions_of_bonding": 3, "is_polar": false, "nearest_neighbours_Å": {"H–O": 0.97, "N–H": 1.05, "H–C": 1.08, "C–O": 1.23, "C–C": 1.39, "Ho–O": 2.24}, "neighbours": {"N": "1 H at 1.05 Å and 2 C at 1.33 and 1.34 Å (C–N–C 124°)", "H1, H2 and H7": "1 C at 1.08 Å", "H3": "1 N at 1.05 Å, facing 1 O at 1.67 Å (N–H···O 176°)", "H4, H5, H6 and H8": "1 O at 0.97 to 0.98 Å, facing 1 O at 1.76 to 1.96 Å (O–H···O 140 to 168°)", "Ho": "8 O at 2.24 to 2.42 Å [1 more O at 3.01 Å]", "C1, C7 and C8": "2 O at 1.23 to 1.27 Å (122 to 126° apart) and 1 C at 1.50 to 1.55 Å", "C2 and C3": "1 H at 1.08 Å, 1 N at 1.33 to 1.34 Å and 1 C at 1.39 to 1.41 Å (N–C–C 119 to 121°)", "C4": "1 O at 1.30 Å and 2 C at 1.41 Å", "C5": "3 C (2 at 1.39 and 1 at 1.50 Å)", "C6": "1 H at 1.08 Å and 2 C at 1.39 and 1.41 Å (C–C–C 121°)", "O1, O2, O3, O4, O5, O7 and O9": "1 C at 1.23 to 1.30 Å and 1 Ho at 2.24 to 2.42 Å", "O6": "2 H at 0.97 Å (108° apart)", "O8": "2 H at 0.98 Å (109° apart) and 1 Ho at 2.40 Å"}, "lowest_mixture_of_other_formulas": [{"formula": "NH4HCO3", "space_group": "Pccn", "share_of_atoms": 0.37, "formation_energy_eV_per_atom": -0.965, "structure_is_from": "the Materials Project"}, {"formula": "Ho2(CO3)3", "space_group": "I2_13", "share_of_atoms": 0.259, "formation_energy_eV_per_atom": -2.484, "structure_is_by_analogy": true}, {"formula": "C", "share_of_atoms": 0.204}, {"formula": "H2O", "space_group": "R-3", "share_of_atoms": 0.167, "formation_energy_eV_per_atom": -1.067, "structure_is_from": "the Materials Project"}], "energy_above_that_mixture_meV_per_atom": 131}, "measured": ["Measured at 173 K: a = 7.779 Å, b = 8.056 Å, c = 9.505 Å, α = 110.91°, β = 96.86° and γ = 95.77° (Mi et al., Acta Crystallographica E, 2012; COD 2236336). The relaxed volume is 4.9% smaller. In the measured cell, the relaxed fractional coordinates put every atom but H within 0.27 Å of its measured place, and every H within 0.37 Å. A measured place of H is often rough, above all where it was found with X-rays, which hardly see H and put it too near the atom that it is bonded to."], "notes_on_the_results": {"notes": ["DFT reaches this structure both by itself and after a learned potential has taken the relaxation's first steps. No distortion of lower symmetry was looked for, except any that an order of spins or orbitals brings, so the crystal may be unstable against one.", "The formation energy is relative to N₂ molecules, H₂ molecules, hcp Ho (taken without spin, though weak 5d moments would lower it by about 20 meV per atom), graphite and O₂ molecules.", "No moments survive from a start with parallel spins.", "The band gap is indirect, from the zone-boundary point k = (0, 0.5, 0) to the zone-boundary point k = (0.5, 0, −0.5). The least direct gap lies at the zone-boundary point k = (0, 0.5, 0). Here k is in the reciprocal axes of the conventional cell."]}, "run_times": {"relaxation_and_ground_state": ["The learned potential PET-OMat, first guess at the structure, which DFT may not use (54 atoms): 41 s on 4 vCPUs (AMD EPYC).", "Our DFT code, r²SCAN+rVV10 single point, 2 runs (54 atoms, 18 k-points, spin-polarised): 15 s each on 16 vCPUs (AMD EPYC).", "Our DFT code, r²SCAN+rVV10 relaxation, 5 runs (54 atoms): from 11 s (18 k-points, 2 steps) to 38 s (18 k-points, 13 steps) on 16 vCPUs (AMD EPYC), summing to 2.0 min.", "Our DFT code, r²SCAN+rVV10 single point with band energies, 3 runs (54 atoms, 18 k-points): from 12 s (bands at 15 k-points) to 36 s (bands at 107 k-points) on 16 vCPUs (AMD EPYC), summing to 65 s.", "Together these used 60 vCPU-minutes."]}}